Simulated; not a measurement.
{"formula": "NaU(SO4)2·H2O", "space_group": "P3_221", "property": "effective masses", "method": {"name": "r²SCAN+U without spin–orbit coupling or phonons, as the bare bands' conductivity masses, averaged over each edge's carriers at 300 K", "program": "The DFT code and BoltzTraP2 26.3.1"}, "notes": ["A carrier's mass is the harmonic mean over directions.", "The distance to the next band is the least at one k-point, among the states within 0.1 eV of the edge.", "A density-of-states mass is that of one band with both spins which would hold as many carriers.", "The moments are held in their order, which a real crystal may have lost at 300 K. Another order, even of nearly the same energy, can halve or double a heavy mass.", "Values are capped at 50 mₑ. A heavier mass is only rough, and the interpolation's noise can make it far too light.", "These masses can depend strongly on the U, and with the same U two codes differed by a quarter in one of our tests. Real carriers in such a crystal may hop as small polarons, which are left out.", "In reality an actinide's 5f bands are much changed by spin–orbit coupling and by correlation, which are left out, so the figures for any edge that is made of them are only a rough guide.", "The remaining notes are on the crystal's structure and ground state.", "The ground state's moments on uranium are the spins alone, without the orbital moments that spin–orbit coupling brings. The real moments on uranium, and their order, may be quite different, or they may vanish.", "In our tests on UO₂, CeO₂ and CeF₃, the gap in r²SCAN+U was about 1 to 3 eV too narrow (against the measured gaps in Chen and Kaltsoyannis, J. Phys. Chem. C 126, 11426, 2022; Lukens et al., Chemical Science, 2023; and Itoh et al., Journal of Luminescence, 2009).", "With spin–orbit coupling a gap in r²SCAN+U is usually too narrow, so it needn't be nearer the real one than the gap without.", "r²SCAN+U can choose the wrong magnetic order, or give one to a crystal that really has none."], "caution": "Some of these results are doubtful; see the notes after them.", "structure": {"cell": {"a": 7.071, "c": 12.878}, "sites": [["Na", "3a", 0.4736, 0, "2/3"], ["U", "3b", 0.4342, 0, "1/6"], ["H", "6c", 0.0463, 0.1001, 0.1304], ["S", "6c", 0.0109, 0.4525, 0.5865], ["O", "3b", 0.0786, 0, "1/6"], ["O", "6c", 0.1204, 0.6166, 0.155], ["O", "6c", 0.1313, 0.3905, 0.0146], ["O", "6c", 0.1309, 0.6376, 0.6592], ["O", "6c", 0.1622, 0.4079, 0.5263]], "relaxed_in": "r²SCAN+U (U = 1 eV on uranium)", "starting_structure": "a measured one from the Crystallography Open Database"}, "values": {"electron_mass_mₑ": "over 50", "electron_masses_by_direction_mₑ": {"in the ab plane": "over 50", "along c": "over 50"}, "electron_density_of_states_mass_mₑ": 8.8, "effective_density_of_conduction_states_at_300_K_per_cm3": 6.5e+20, "conduction_bottom_at": "Γ", "distance_to_the_next_conduction_band_of_its_spin_eV": 0.0, "distance_to_the_conduction_bottom_of_the_other_spin_eV": 0.1, "hole_mass_mₑ": "over 50", "hole_masses_by_direction_mₑ": {"in the ab plane": "over 50", "along c": "over 50"}, "hole_density_of_states_mass_mₑ": 31, "effective_density_of_valence_states_at_300_K_per_cm3": 4.3e+21, "valence_top_at": "M", "distance_to_the_next_valence_band_of_its_spin_eV": 0.0, "distance_to_the_valence_top_of_the_other_spin_eV": "over 3"}, "ground_state": {"method": "r²SCAN+U", "program": "dft", "energy_above_hull_meV_per_atom": 14, "magnetic_order": "ferromagnetic", "kind_of_order_is_decided_in_this_method": false}, "notes_on_the_results": {"notes": ["Electrons, whose edge lies at Γ: 80 mₑ in the ab plane and 50 along c, with a harmonic mean of 67. Their density-of-states mass, that of one band with both spins which would hold as many carriers as all their valleys do, is 8.75 mₑ. At the edge's own wavevector, the next band of its spin lies 0.07 eV higher. Among the states within 0.1 eV of the edge, that vertical distance falls to zero. The other spin's edge lies about 0.10 eV higher.", "Holes, whose edge lies at M: 86 mₑ in the ab plane and over 590 along c, with a harmonic mean of 120. Their density-of-states mass, that of one band with both spins which would hold as many carriers as all their valleys do, is 31.0 mₑ. Two bands of one spin meet at the edge, to within 5 meV. The other spin's edge lies about 3.80 eV lower.", "HSE06 puts the valence top at L, so the holes' masses may differ from these.", "The interpolation failed our checks on a uniform k-mesh of 144 points, so these masses are from one of 375, with any finer points near the band edges.", "The remaining notes are on the crystal's structure and ground state.", "The magnetic order is undecided, since the lowest states are too close to rank with confidence.", "The ground state's band edges weren't searched for again with spin–orbit coupling, so its gap with that may be too wide."], "on_the_method": {"known_error": "We have no test on magnets or on bands as narrow as its electrons' and holes', whose masses depend strongly on the functional and the U, and whose real carriers often hop as small polarons."}}, "run_times": {"this_property": ["r²SCAN+U single point with band energies, 12 runs (45 atoms, 108 k-points, spin-polarised): from 1.8 min (bands at 1 k-point) to 15 min (bands at 320 k-points) on 16 vCPUs (AMD EPYC), summing to 73 min.", "BoltzTraP2, band interpolation and Boltzmann transport, 2 runs (45 atoms, 24 bands): 9 s (72 irreducible k-points) and 9 s (174 irreducible k-points) on 4 vCPUs (AMD EPYC).", "Together these used 19 vCPU-hours."]}}